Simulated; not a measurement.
{"formula": "BaCuPuSe3", "space_group": "Cmcm", "property": "Bader charges", "method": {"name": "r²SCAN+rVV10, with Bader's analysis of the density", "program": "our DFT code", "known_error": "In our tests on over 100 crystals, our DFT code's and VASP's mean charges of an element differed by 0.01 e in the median, and by about 0.3 e at most, in perchlorates, where our DFT code's match a calculation with all the electrons."}, "notes": ["A Bader charge is not an oxidation state: in a salt it's usually smaller, and in an alloy it also counts how the atoms share the space.", "Our own script averages the atoms' charges, and gives any maximum of the density on a bond between two like atoms of a non-metal or metalloid to those atoms.", "The values leave out spin–orbit coupling.", "The remaining notes are on the crystal's structure and ground state.", "A partly filled 5f shell has several states in r²SCAN, and a calculation can end in one that is up to 0.1 eV per atom above the lowest, with another gap and another ranking of the magnetic orders.", "r²SCAN puts the filled 5f levels of plutonium too high and the empty ones too low, so the real gap may be much wider than r²SCAN's.", "r²SCAN+rVV10 can choose the wrong magnetic order, or give one to a crystal that really has none."], "caution": "The crystal's structure or ground state is in some doubt; see the notes after the results.", "structure": {"cell": {"a": 4.2, "b": 13.925, "c": 10.793}, "sites": [["Ba", "4c", 0, 0.2541, 0.25], ["Cu", "4c", 0, 0.5334, 0.25], ["Pu", "4a", 0, 0, 0], ["Se", "4c", 0, 0.9312, 0.25], ["Se", "8f", 0, 0.3636, 0.5664]], "relaxed_in": "r²SCAN+rVV10", "starting_structure": "a calculated one from the Alexandria database"}, "values": {"mean_charges_e": {"Ba": 1.45, "Cu": 0.3, "Pu": 1.69, "Se": -1.15}, "mean_basin_volumes_Å3": {"Ba": 26.8, "Cu": 14.8, "Pu": 20.8, "Se": 31.8}}, "ground_state": {"method": "r²SCAN+rVV10", "program": "our DFT code", "energy_above_hull_meV_per_atom": 0, "magnetic_order": "antiferromagnetic"}, "notes_on_the_results": {"notes": ["The remaining notes are on the crystal's structure and ground state.", "The ground state's moments on plutonium are the spins alone, without the orbital moments that spin–orbit coupling brings. The real moments on plutonium, and their order, may be quite different, or they may vanish.", "The ground state's band edges weren't searched for again with spin–orbit coupling, so its gap with that may be too wide."]}, "run_times": {"this_property": ["Our DFT code, r²SCAN+rVV10 single point with Bader charges (24 atoms, 72 k-points, spin-polarised): 2.8 min on 16 vCPUs (Intel Xeon)."]}}